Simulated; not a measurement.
{"formula": "Cs2MgH4", "space_group": "I4/mmm", "property": "elastic stiffness", "method": {"name": "r²SCAN, from the stresses under strains of about 1% with the atoms relaxed, at 0 K", "program": "dft", "known_error": "In our tests of r²SCAN on semiconductors and insulators without moments, the bulk modulus was typically 6% from the measured one (167 crystals), and the shear modulus 4%, mostly too high (57)."}, "notes": ["The constants are the independent ones, in Voigt's notation, with x along a and y in the plane of a and b.", "The first three moduli are a polycrystal's, as Hill's means of Reuss's and Voigt's bounds, and they give the sound speeds and the Debye temperature. The hydrostatic bulk modulus is a single crystal's, in the limit of zero pressure. The minimum conductivity is Cahill's estimate of what vibrations alone would carry in the same solid fully disordered, at high temperature, and isn't the crystal's.", "An elastically stable crystal can still have unstable vibrations.", "The remaining notes are on the crystal's structure and ground state.", "The measured crystal that matches it was made under high pressure, and may be only metastable at normal pressure.", "The gap in r²SCAN is typically 20 to 30% too narrow, by our tests."], "values": {"bulk_modulus_GPa": 17.2, "shear_modulus_GPa": 12.1, "young_modulus_GPa": 29.3, "poisson_ratio": 0.22, "elastically_stable": true, "elastic_constants_GPa": {"C11": 36.5, "C12": 12.8, "C13": 7.0, "C33": 29.9, "C44": 7.0, "C66": 29.5}, "density_g_per_cm3": 3.57, "hydrostatic_bulk_modulus_GPa": 17.0, "bulk_modulus_bounds_GPa": [17.0, 17.4], "shear_modulus_bounds_GPa": [10.4, 13.8], "universal_anisotropy_index": 1.7, "bulk_over_shear_modulus": 1.42, "young_moduli_along_x_y_z_GPa": [31.3, 31.3, 27.9], "linear_compressibilities_along_x_y_z_per_TPa": [16.6, 16.6, 25.7], "longitudinal_sound_speed_km_per_s": 3.05, "transverse_sound_speed_km_per_s": 1.84, "mean_sound_speed_km_per_s": 2.03, "debye_temperature_K": 225, "minimum_lattice_thermal_conductivity_W_per_m_K": 0.52}, "structure": {"cell": {"a": 4.291, "c": 14.844}, "sites": [["Cs", "4e", 0, 0, 0.3535], ["Mg", "2a", 0, 0, 0], ["H", "4c", 0, 0.5, 0], ["H", "4e", 0, 0, 0.1305]], "relaxed_in": "r²SCAN", "starting_structure": "a measured one, of the deuterated compound, from the Crystallography Open Database"}, "ground_state": {"method": "r²SCAN", "program": "dft", "energy_above_hull_meV_per_atom": 6, "magnetic_order": "none"}, "run_times": {"this_property": ["r²SCAN relaxation in a fixed cell for the elastic constants, 5 runs (7 atoms, 147 k-points): from 8 s (1 step) to 10 s (4 steps) on 4 vCPUs (AMD EPYC), summing to 46 s."]}}